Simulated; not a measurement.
{"formula": "MgGa3", "space_group": "Pmm2", "property": "optical response and colour of a metal", "method": {"name": "r²SCAN", "program": "dft", "known_error": "In our tests on 21 metals, its reflectance near 633 nm missed the measured one by 4 percentage points in the median, but by 19 to 28 in copper, TiN and AuAl₂, and in an earlier test by 38 in VN."}, "notes": ["The spectrum is that of independent particles, without local fields or spin–orbit coupling. The free electrons' damping isn't calculated, but taken as 0.1 eV. The transitions between bands are smeared by 0.1 eV, and their lifetimes, which would smooth peaks and dips, are left out.", "A reflectance is a flat surface's at normal incidence, and the colour is that of its mirror reflection in daylight. They and ε are means over polarisations. The film is free-standing and has that mean ε, and the sunlight is AM1.5G. The sphere is far smaller than the wavelength, and a value for a range is a mean over photon energy.", "The lowest plasmon is taken as the first energy at which ε₁ rises through zero with an ε₂ under 2, or under 5 if that zero is sharp. The strongest peak of energy loss can lie far higher. Over 8 eV ε₁ often grazes zero, so the plasmon can be many eV wide, and another zero could have counted. Its energy hasn't been tested against measurement."], "caution": "The crystal's structure or ground state is in some doubt; see the notes after the results.", "structure": {"cell": {"a": 3.276, "b": 4.702, "c": 4.752}, "sites": [["Mg", "1a", 0, 0, 0], ["Ga", "1b", 0, 0.5, 0.3577], ["Ga", "1c", 0.5, 0, 0.4978], ["Ga", "1d", 0.5, 0.5, 0.8423]], "relaxed_in": "r²SCAN", "starting_structure": "a calculated one from the Alexandria database"}, "values": {"unscreened_plasma_energy_of_free_electrons_eV": 9.86, "least_unscreened_plasma_energy_over_polarisations_eV": 8.76, "polarisation_of_plasmon_and_onset": "along b", "lowest_plasmon_eV": 13.43, "interband_onset_eV": null, "reflectance_percent": {"450 nm": 89, "550 nm": 87, "633 nm": 88, "650 nm": 88}, "permittivity_at_633_nm": {"ε1": -45, "ε2": 23}, "interband_ε2": {"0.5 eV": 91, "0.75 eV": 102, "1 eV": 99, "1.25 eV": 56, "1.5 eV": 40, "2 eV": 21, "3 eV": 7.0, "5 eV": 1.4}, "plasmonic_quality_−ε1/ε2_at_633_nm": 2.0, "colour_CIELAB": {"L*": 95, "a*": 1, "b*": -1, "C*": 1}, "sunlight_absorbed_by_an_opaque_piece_percent": 11, "daylight_through_a_10_nm_film_percent": 10, "width_of_hyperbolic_range_eV": 0.0, "absorption_of_a_small_sphere_in_water_um2_per_um3": {"400 to 700 nm": 3.6, "700 to 1350 nm": 0.9}, "mean_interband_ε2_from_800_to_2500_nm": 79}, "ground_state": {"method": "r²SCAN", "program": "dft", "energy_above_hull_meV_per_atom": 133, "magnetic_order": "none"}, "notes_on_the_results": {"notes": ["The free electrons' plasma energy is 9.86 eV (10.2 along a, 10.5 along b and 8.8 along c). The plasmon is given for light polarised along b, where the crystal conducts best. With the transitions between bands, the lowest plasmon lies at 13.43 eV, where that polarisation's ε₁ rises through zero and ε₂, with the free electrons' part, is 0.06.", "Up to 8 eV, the mean ε₂ of the transitions between bands has a local peak of 112 at 0.9 eV. For light polarised along b, the ε₂ of the transitions between bands is already over 1 at 0.3 eV, the lowest energy that is looked at, so no onset is given. A clear window, in which it stays under 1 just above the plasmon, is looked for only where the plasmon lies under 5 eV.", "At 633 nm, depending on the polarisation, it reflects 88% along a, 91% along b and 85% along c, a contrast of 6 points.", "The absorption of a small sphere of it in water has no strong, clear peak between 0.5 and 5 eV, but rises to 39 μm² per μm³ by 5 eV. The sphere's plasmon needs ε₁ near −3.5 and a small ε₂.", "The remaining notes are on the crystal's structure and ground state.", "Another structure of this formula, one from the Materials Project in space group Pm-3m, lies 54 meV per atom below the crystal."]}, "run_times": {"this_property": ["r²SCAN single point with independent-particle optics (4 atoms, 784 k-points, 392-point k-mesh for the optics, 50 bands, k·p interpolation between the k-points): 54 s on 4 vCPUs (Intel Xeon)."]}}